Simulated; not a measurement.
{"formula": "Li4Sc3NpTe8", "space_group": "R-3m", "property": "refractive index and optical absorption", "method": {"name": "r²SCAN+rVV10 by independent particles, moved to HSE06's gap, without excitons, local fields, phonons or spin–orbit coupling", "program": "dft", "known_error": "In our test on PbTe, whose gap spin–orbit coupling nearly closes, this method falsely made it a solar cell of 28% efficiency."}, "notes": ["Spin–orbit coupling, which is left out, splits a partly filled f shell, and may change the gap and this spectrum markedly.", "The onsets share the error of HSE06's gap. We have no test on such magnets, and in our tests on four magnetic dioxides of actinides HSE06 missed the measured gap by 0.3 eV on average.", "The remaining notes are on the crystal's structure and ground state.", "A partly filled 5f shell has several states in r²SCAN, and a calculation can end in one that is up to 0.1 eV per atom above the lowest, with another gap and another ranking of the magnetic orders.", "The ground state's moments on neptunium are the spins alone, without the orbital moments that spin–orbit coupling brings. The real moments on neptunium, and their order, may be quite different, or they may vanish.", "The ground state's two gaps alone don't show whether spin–orbit coupling has inverted the bands.", "With spin–orbit coupling a gap in r²SCAN+rVV10 is usually too narrow, unless the bands are inverted, so it needn't be nearer the real one than the gap without.", "r²SCAN+rVV10 can choose the wrong magnetic order, or give one to a crystal that really has none."], "caution": "Some of these results are doubtful; see the notes after them.", "values": {"refractive_index_at_long_wavelengths": 3.0, "electronic_permittivity": 9.0, "refractive_index_at_589_nm": 2.77, "refractive_index_at_589_nm_by_polarisation": {"across c": 2.67, "along c": 3.09}, "birefringence_at_long_wavelengths": 0.387, "birefringence_at_589_nm": 0.414, "abbe_number": null, "onset_of_direct_absorption_at_1_per_μm_eV": 1.16, "onset_above_band_gap_eV": 0.22, "onset_of_direct_absorption_at_10_per_μm_eV": 1.76, "direct_absorption_at_589_nm_per_μm": 14, "efficiency_of_an_ideal_solar_cell_0.5_μm_thick_by_direct_absorption_percent": 25.6}, "structure": {"cell": {"a": 8.451, "c": 20.804}, "sites": [["Li", "3a", 0, 0, 0], ["Li", "9e", 0.5, 0, 0], ["Sc", "9d", 0.5, 0, 0.5], ["Np", "3b", 0, 0, 0.5], ["Te", "6c", 0, 0, 0.247], ["Te", "18h", 0.1588, 0.8412, 0.0834]], "relaxed_in": "r²SCAN+rVV10", "starting_structure": "a calculated one from the Alexandria database"}, "ground_state": {"method": "r²SCAN+rVV10", "program": "dft", "energy_above_hull_meV_per_atom": 26, "magnetic_order": "ferromagnetic", "kind_of_order_is_decided_in_this_method": false}, "notes_on_the_results": {"notes": ["Spin–orbit coupling takes much of r²SCAN+rVV10's gap, so this spectrum, which lacks it, may be far from the real one.", "Every transition is moved up by 0.61 eV, which makes the least direct gap 0.94 eV, as in HSE06. That is also its band gap. The calculated cell is nearly 4 copies of a smaller one, whose bands it folds together, so the least direct gap here may be an indirect gap of that smaller cell.", "The transition across r²SCAN+rVV10's least direct gap, at Γ in this cell's folded zone, is weak: its Kane energy 2|p|²/m is 0.17 eV, as a mean over polarisations (0.25 across c and 0.01 along c). Several states lie at each end, and the Kane energy is summed over those at one end. The first transition at that point whose mean Kane energy is 1 eV or more lies 0.76 eV higher.", "Some polarisation reaches 1 per μm at 1.00 eV, and at 2.06 eV all of them do, a spread of 1.05 eV. By axis, it is first reached at 1.00 eV across c and 2.06 eV along c.", "Up to 8 eV, the mean ε₂, smoothed by 0.1 eV, has peaks of 6.1 at 1.9 eV, 10 at 3.0 eV, 9.3 at 4.6 eV and 8.7 at 7.2 eV.", "Light of 589 nm lies above the direct gap, so the index there is the real part of a complex one, which we haven't tested and which can change fast with the wavelength. The mean index doesn't rise from 656 nm to 486, where it is 3.66 and 3.49, so it has no Abbe number.", "Sunlight (AM1.5G) offers 51.3 mA/cm² above the band gap of 0.94 eV, of which a film 500 nm thick on a mirror, with no reflection at its front, absorbs 42.8. With only the radiative loss of a perfect absorber with that gap, a film's efficiency would be 25.6%. That is as uncertain as the absorption near the edge.", "The shift exceeds the gap that it corrects, so the strength of the absorption near the edge is uncertain. Where that absorption is strong, the index is uncertain too, even at long wavelengths. In a magnet one shift for all transitions is crude, and those within an ion's own shell, which colour many such crystals, are missing. With Np, spin–orbit coupling could lower the edge by anything from almost nothing to about 1.2 eV, and no value from this spectrum is corrected for that. If p, d or f levels of Np and Te form a band edge, spin–orbit coupling mixes them, which can brighten a weak or forbidden transition, though not one that parity forbids, and can shrink the spread between polarisations. r²SCAN+rVV10 misplaces the f levels of Np, so the transitions from or to them are unreliable.", "The remaining notes are on the crystal's structure and ground state.", "The magnetic order is undecided, since the states that were compared may fill their orbitals differently.", "In r²SCAN+rVV10, a gap as narrow as this crystal's is often half the real one, or less."]}, "run_times": {"this_property": ["HSE06 single point with band energies, 2 runs (16 atoms, 16 k-points, bands at 2 k-points, spin-polarised): 3.9 to 6.9 min each on 16 vCPUs (Intel Xeon).", "PBEsol+U single point, 2 runs (16 atoms, 9 k-points, spin-polarised): 13 to 22 s each on 4 vCPUs (Intel Xeon).", "PBEsol+U search for the lowest filling of the orbitals (16 atoms, 9 k-points, spin-polarised, light settings): 1.8 min on 4 vCPUs (Intel Xeon).", "r²SCAN+rVV10 single point with independent-particle optics, 2 runs (16 atoms, 8×8×8 k-mesh, spin-polarised): 4.3 min (1 k-point for the optics, 48 empty bands) and 45 min (104 empty bands, k·p interpolation between the k-points) on 16 vCPUs (Intel Xeon).", "Together these used 16 vCPU-hours."]}}